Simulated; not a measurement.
{"formula": "C15H13Cl3EuN3O", "space_group": "P-1", "property": "refractive index and optical absorption", "method": {"name": "r²SCAN+rVV10 by independent particles, moved to HSE06's gap, without excitons, local fields, phonons or spin–orbit coupling", "program": "dft", "known_error": "Our tests don't cover a spectrum that fails its checks."}, "notes": ["Coordinates of k are in the reciprocal axes of the conventional cell.", "The remaining notes are on the crystal's structure and ground state.", "r²SCAN puts Eu's filled 4f levels too high, which narrows the gap of a compound of divalent Eu or closes it, and its volume can be 5% too small. It also binds trivalent Eu too weakly, by about 0.6 eV for each Eu atom beyond its usual error, in our test against measurement.", "Beside the open 4f shell of trivalent Ce, Eu or Yb, the gap in r²SCAN+rVV10 usually opens at the 4f levels, and was 4 to 8 times too narrow in our tests on five oxides.", "r²SCAN+rVV10 can choose the wrong magnetic order, or give one to a crystal that really has none."], "caution": "Some of these results are doubtful; see the notes after them.", "values": {"refractive_index_at_589_nm": null, "onset_of_direct_absorption_at_1_per_μm_eV": null}, "structure": {"cell": {"a": 9.683, "b": 9.816, "c": 10.015, "alpha": 94.79, "beta": 109.42, "gamma": 113.21}, "sites": [["N", "2i", 0.1298, 0.3565, 0.2153], ["N", "2i", 0.2043, 0.7528, 0.8854], ["N", "2i", 0.332, 0.8055, 0.6822], ["H", "2i", 0.0414, 0.9196, 0.394], ["H", "2i", 0.0456, 0.3018, 0.8548], ["H", "2i", 0.168, 1.0329, 0.5395], ["H", "2i", 0.161, 0.6819, 0.1962], ["H", "2i", 0.2038, 0.0441, 0.2218], ["H", "2i", 0.3031, 0.8092, 0.4704], ["H", "2i", 0.3108, 0.0883, 0.0299], ["H", "2i", 0.3418, 0.3902, 0.9448], ["H", "2i", 0.3576, 0.4334, 0.3807], ["H", "2i", 0.4004, 0.0982, 0.4788], ["H", "2i", 0.4091, 0.1678, 0.8943], ["H", "2i", 0.4584, 0.7563, 0.2765], ["H", "2i", 0.5069, 0.4694, 0.219], ["Eu", "2i", 0.0296, 0.7275, 0.62], ["C", "2i", 0.0431, 0.3249, 0.0702], ["C", "2i", 0.1169, 0.3336, 0.971], ["C", "2i", 0.1334, 0.7179, 0.9808], ["C", "2i", 0.2217, 0.7173, 0.123], ["C", "2i", 0.2846, 0.3841, 0.0222], ["C", "2i", 0.292, 0.4079, 0.2634], ["C", "2i", 0.3341, 0.0857, 0.2491], ["C", "2i", 0.3655, 0.7935, 0.9294], ["C", "2i", 0.375, 0.4255, 0.1715], ["C", "2i", 0.387, 0.758, 0.1677], ["C", "2i", 0.3922, 0.8316, 0.5795], ["C", "2i", 0.3949, 0.1123, 0.1418], ["C", "2i", 0.437, 0.8308, 0.8205], ["C", "2i", 0.4429, 0.1158, 0.3917], ["C", "2i", 0.4611, 0.7983, 0.071], ["O", "2i", 0.1213, 0.9257, 0.4882], ["Cl", "2i", 0.0044, 0.568, 0.3581], ["Cl", "2i", 0.0859, 1.0005, 0.7818], ["Cl", "2i", 0.2589, 0.2881, 0.5662]], "relaxed_in": "r²SCAN+rVV10", "starting_structure": "a measured one from the Crystallography Open Database"}, "ground_state": {"method": "r²SCAN+rVV10", "program": "dft", "energy_above_hull_meV_per_atom": 204, "magnetic_order": "ferromagnetic", "kind_of_order_is_decided_in_this_method": false}, "notes_on_the_results": {"notes": ["The unshifted direct gap is under 0.15 eV. The dipoles grow as one over that gap, and a shift doesn't shrink them, so the absorption near the edge can be far too high. So none of the figures in these notes is given as a value.", "Optical spectrum by independent particles, in the DFT code with r²SCAN+rVV10, without excitons, local fields, phonons or spin–orbit coupling. Every transition is moved up by 1.65 eV, which makes the least direct gap 1.79 eV, as in HSE06. That is also its band gap, to within 0.02 eV.", "The transition across r²SCAN+rVV10's least direct gap, at the zone-boundary point k = (0, 0, 0.5), is forbidden or nearly so: its Kane energy 2|p|²/m is under 0.01 eV. The first one at that point whose mean Kane energy is 1 eV or more lies 2.78 eV higher.", "Averaged over polarisations, absorption reaches 1 per μm (10⁴ cm⁻¹) at 1.79 eV, which is at the band gap of 1.78 eV, and 10 per μm at 4.57 eV. At 589 nm (2.10 eV) it is 1.8 per μm.", "The polarisations' onsets lie close together: their spread, from where one reaches 1 per μm to where all do, is 0.06 eV.", "Up to 9 eV, the mean ε₂, smoothed by 0.1 eV, has 5 peaks, of which the lowest in energy and the most prominent are 0.57 at 1.9 eV, 3.4 at 4.8 eV, 2.4 at 5.8 eV and 2.4 at 7.2 eV.", "With the ions held, the mean permittivity is 3.44 in the static limit, for a long-wave index of 1.86 and a birefringence of 0.351. At 589 nm the mean refractive index is 1.89 (1.66 at 15° from b, 1.91 at 35° from a and 2.08 at 47° from c), with a birefringence of 0.413. That photon's energy lies above the direct gap, so the index there is the real part of a complex one, and can change fast with the wavelength. The mean index doesn't rise from 656 nm to 486, where it is 1.90 and 1.81, so it has no Abbe number.", "Sunlight (AM1.5G) offers 20.1 mA/cm² above the band gap of 1.78 eV, of which a film 500 nm thick on a mirror, with no reflection at its front, absorbs 17.9. With only the radiative loss of a perfect absorber with that gap, the film's efficiency would be 24.4%.", "The shift exceeds the gap that it corrects, so the strength of the absorption near the edge is uncertain. In a magnet one shift for all transitions is crude, and those within an ion's own shell, which colour many such crystals, are missing. Local fields, which are strong in a molecule or a molecular ion, would lower the index most along its bonds, and can halve the birefringence. r²SCAN+rVV10 misplaces the f levels of Eu, so the transitions from or to them are unreliable.", "The remaining notes are on the crystal's structure and ground state.", "Its Eu has a moment of about 6 μB, which marks it as trivalent, or nearly so. The real trivalent ion has no moment in its ground state, since its orbital moment, which is left out here, cancels its spin. r²SCAN+rVV10 also puts its one empty majority-spin 4f level at or just above the Fermi level, which closes any real gap or makes it far too narrow.", "The magnetic order is undecided, since the lowest states are too close to rank with confidence."]}, "run_times": {"this_property": ["HSE06 single point with band energies (72 atoms, 12 k-points, bands at 6 k-points, spin-polarised): 3.4 min on 32 vCPUs (Intel Xeon).", "r²SCAN+rVV10 single point with independent-particle optics (72 atoms, 4×4×4 k-mesh, 347 bands, k·p interpolation between the k-points, spin-polarised): 4.0 min on 16 vCPUs (AMD EPYC).", "r²SCAN+rVV10 single point with independent-particle optics (72 atoms, 4×4×4 k-mesh, 1 k-point for the optics, 104 empty bands, spin-polarised): 8.4 min on 16 vCPUs (AMD EPYC).", "Together these used 5.1 vCPU-hours."]}}